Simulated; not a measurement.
{"formula": "RbGeVBr6", "space_group": "P312", "property": "effective masses", "method": {"name": "r²SCAN+U+rVV10 without spin–orbit coupling or phonons, as the bare bands' conductivity masses, averaged over each edge's carriers at 300 K", "program": "The DFT code and BoltzTraP2 26.3.1"}, "notes": ["A carrier's mass is the harmonic mean over directions.", "The distance to the next band is the least at one k-point, among the states within 0.1 eV of the edge.", "A density-of-states mass is that of one band with both spins which would hold as many carriers.", "The moments are held in their order, which a real crystal may have lost at 300 K. Another order, even of nearly the same energy, can halve or double a heavy mass.", "These masses can depend strongly on the U, and with the same U two codes differed by a quarter in one of our tests. Real carriers in such a crystal may hop as small polarons, which are left out.", "Coordinates of k are in the reciprocal axes of the conventional cell.", "The remaining notes are on the crystal's structure and ground state.", "In our tests on five chlorides and bromides, the gap in r²SCAN with a U was up to 1.5 eV too narrow.", "r²SCAN+U+rVV10 can choose the wrong magnetic order, or give one to a crystal that really has none."], "caution": "Some of these results are doubtful; see the notes after them.", "values": {"electron_mass_mₑ": 4.9, "electron_masses_by_direction_mₑ": {"in the ab plane": 4.0, "along c": 9.3}, "electron_density_of_states_mass_mₑ": 4.4, "effective_density_of_conduction_states_at_300_K_per_cm3": 2.3e+20, "conduction_bottom_at": "near k = (0.34, 0.32, 0.05)", "distance_to_the_next_conduction_band_of_its_spin_eV": 1.43, "distance_to_the_conduction_bottom_of_the_other_spin_eV": 1.53, "hole_mass_mₑ": 3.7, "hole_masses_by_direction_mₑ": {"in the ab plane": 2.7, "along c": 17}, "hole_density_of_states_mass_mₑ": 4.2, "effective_density_of_valence_states_at_300_K_per_cm3": 2.2e+20, "valence_top_at": "near k = (0.67, −0.33, 0.17)", "distance_to_the_next_valence_band_of_its_spin_eV": 0.58, "distance_to_the_valence_top_of_the_other_spin_eV": 0.34}, "structure": {"cell": {"a": 6.908, "c": 7.431}, "sites": [["Rb", "1a", 0, 0, 0], ["Ge", "1d", "1/3", "2/3", 0.5], ["V", "1f", "2/3", "1/3", 0.5], ["Br", "6l", 0.3757, 0.0233, 0.2993]], "relaxed_in": "r²SCAN+U+rVV10 (U = 1 eV on V)", "starting_structure": "a calculated one from the Alexandria database"}, "ground_state": {"method": "r²SCAN+U+rVV10", "program": "dft", "energy_above_hull_meV_per_atom": 75, "magnetic_order": "ferromagnetic", "kind_of_order_is_decided_in_this_method": false}, "notes_on_the_results": {"notes": ["The gap of these bands, 0.61 eV, is well under HSE06's, 1.65, but HSE06 can overstate the gaps of such compounds, so either may be the nearer.", "The remaining notes are on the crystal's structure and ground state.", "The magnetic order is undecided, since the lowest states are too close to rank with confidence."], "on_the_method": {"known_error": "We have no test on magnets or on bands as narrow as its electrons' and holes', whose masses depend strongly on the functional and the U, and whose real carriers often hop as small polarons."}}, "run_times": {"this_property": ["r²SCAN+U+rVV10 single point with band energies, 5 runs (9 atoms, 150 k-points, spin-polarised): from 8 s (bands at 33 k-points) to 68 s (bands at 320 k-points) on 16 vCPUs, summing to 2.8 min.", "BoltzTraP2, band interpolation and Boltzmann transport (9 atoms, 3 bands, 167 irreducible k-points): 3 s on 4 vCPUs (Intel Xeon).", "Together these used 46 vCPU-minutes."]}}